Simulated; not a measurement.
{"what": "The least recoil energy that knocks H off a surface, as in sputtering and in the ion step of plasma atomic layer etching", "surface": "a rearranged form of amorphous SiO₂ with free OH, then modified (added HCl: 4 in the cell, or 2.8 per nm²)", "kick": "It's given to the H atom, and not to the ligands that hang on it, along the outward normal.", "series": "Other records change the material, its ending, the modifier, its coverage, the kicked atoms or the angle.", "method": "Born–Oppenheimer molecular dynamics in plane-wave PAW DFT, with r²SCAN in VASP, a cutoff of 400 eV and no dipole correction. It has Γ alone, Gaussian smearing of 0.08 eV, whose free energy it follows, and the PAW files Cl, H, O and Si.", "search": "The kicked atoms are given one common velocity, and the rest start still, at 0 K. Velocity Verlet moves them on VASP's forces, with no thermostat and a time step that keeps each move under about 0.1 Å. As bonds stretch, the electrons are solved again from spin-polarised starts, and a lower state is taken. A trial near the threshold then goes back to about where that state became the lower. The energy that it still gains is added to the outward motion of the kicked atoms and their ligands. A trial ends once the leading atom has turned back, or has come clear, with whatever it carries, by 2.5 Å more than the covalent radii's sum and at least 4 Å, or by 0.8 Å less once it's over the whole slab and pulled by under 0.2 eV/Å. One that does neither in 1.6 ps or 700 steps, or that nears the slab's next image, counts as not leaving. One that is clear counts as leaving if it has energy to spare. That is its kinetic energy along the normal, less the binding that remains and the numerical drift of the total energy, of which a hot molecule, or one with atoms that weren't kicked, is charged only its rise's share. The binding comes from the slab and the fragment calculated apart, each neutral and as it stands. Kicks are tried until one that takes it off and one that doesn't lie within 6%. That assumes that a stronger kick never does less, which can fail where the atom runs into others or can take them with it. Where that seemed likely, a weaker kick was tried too.", "limits": "This is one site and one direction, and counts only the first flight. What leaves is taken to be neutral, and the electrons stay in their lowest state that was found. Their total spin is free to change, which a real flight may be too quick for, and would then cost more. There are no vibrations, which would spread the threshold, and no spin–orbit coupling, which would lower it for a heavy open-shell atom. It isn't the ion energy at which sputtering begins, since an ion passes on only part of its energy, and that has to be turned outwards.", "check_against_measurements": "Three thresholds in r²SCAN were checked against electron-beam damage. A threshold's largest part is the energy to free an atom, which was checked by 24 elements' cohesive energies, without zero-point or spin–orbit terms. In r²SCAN those are a mean of 0.36 eV (6%) off, and the differences between elements 0.51 eV (25%), of which 94% have the right sign. The three thresholds meet the marks that were set beforehand, and those differences miss theirs, of 20%. Neither check has a surface of this sort, so it's unchecked.", "slab": "Cl₄H₁₂O₅₈Si₂₉, over 145 Å². The slab was cut from a glass that the learned potential PET-MAD-S 1.6 quenched from the melt, and that r²SCAN+rVV10 relaxed to zero stress. Its lower part is held, and the cut bonds there are capped with H or OH. That potential chose which silanols to condense, and annealed the top, and r²SCAN+rVV10 then chose among several forms. This is one patch of 1.5 nm² of one glass, whose sites differ from each other and from other patches'. It has strained small rings, and hollows about 5 Å deep. Its two silanols are a vicinal pair, with no hydrogen bond. One top Si is strongly flattened, and may be unusually reactive. All that, and any count in its name, describes the surface as it was first made. A further search with nothing added, on learned potentials and then in DFT, found a rearranged form, which is the start here. Its energy against the first, in eV a cell, is -2.41 in r²SCAN+rVV10, -2.19 in RPBE and -2.13 in rev-vdW-DF2. Back bonds broken: 4 Si–O. New ones: 4 Si–O. Pairs of tetrahedra that share an edge, which may be unusually reactive: 1, against 0 at first. A real surface needn't have this form. The modified layer is the lowest, in r²SCAN+rVV10 in our DFT code, of those that learned potentials proposed after 4,979 trial structures. A plasma leaves a layer that is less ordered, and often thicker. Its lattice is r²SCAN+rVV10's, from our DFT code. Its free atoms were relaxed in r²SCAN in VASP, to a largest force of 0.04 eV/Å.", "threshold_in_r²SCAN": {"eV": 4.81, "between_eV": [4.678, 4.935], "found": "as the middle of those two kicks, to within 2.7%", "the_H_leaves_just_above_it_as": "H", "ratio_to_the_frozen_removal_energy": 1.03}, "the_kicked_atoms": {"about": "In r²SCAN, before the kick. Bonds are judged by distance, up to 1.25 times the covalent radii's sum, but none is counted between a compound's cations, and only one for an H on a non-metal. Bader's charges scatter by about 0.1 e between like atoms.", "kicked_mass_Da": 1.0, "depth_of_the_H_under_the_highest_atom_Å": 0.9, "bonds_to_the_rest_Å": {"H–Cl": [1.36]}, "Bader_charges_e": {"the_kicked_H": 0.48, "mean_of_the_atoms_that_hold_it": {"Cl": -0.52}}, "the_slab's_gap_on_these_k_points_eV": 6.19}, "frozen_removal_energy": {"about": "The energy to take the kicked atoms far away with every atom frozen, theirs and the slab's, as single points on the r²SCAN structure. The slab and the free atoms are each neutral, and each the lowest that a few starting spins led to. The other methods start from r²SCAN's electronic states, and only rVV10 has long-range dispersion. Nothing relaxes, so it's more than a desorption energy.", "eV": {"r²SCAN": 4.66, "r²SCAN+rVV10": 4.68, "PBEsol": 4.9, "RPBE": 4.43, "HSE06": 4.71}, "the_methods": "agree that it costs energy", "spread_eV": 0.48, "spread_%_of_r²SCAN's": 10.3, "moments_in_r²SCAN_μB": {"free H": 1, "the slab that is left": 1.0}}, "trials_in_r²SCAN": [{"kick_eV": 4.678, "outcome": "the H turned back", "after_fs": 146, "steps_calculated": 250, "highest_rise_of_its_centre_with_any_ligands_still_near_it_Å": 0.5, "gained_by_changes_of_spin_state_eV": 0.03, "drift_of_the_total_energy_%_of_the_kick": 6.2}, {"kick_eV": 4.935, "outcome": "H leaves", "after_fs": 23, "steps_calculated": 36, "highest_rise_of_its_centre_with_any_ligands_still_near_it_Å": 0.18, "kinetic_energy_along_the_normal_eV": 0.15, "binding_that_remains_eV": 0.04, "spare_eV": 0.09, "gained_by_changes_of_spin_state_eV": 0.03, "drift_of_the_total_energy_%_of_the_kick": 0.5}, {"kick_eV": 6.825, "outcome": "H leaves", "after_fs": 13, "steps_calculated": 36, "highest_rise_of_its_centre_with_any_ligands_still_near_it_Å": 0.12, "kinetic_energy_along_the_normal_eV": 2.12, "binding_that_remains_eV": 0.02, "spare_eV": 2.08, "gained_by_changes_of_spin_state_eV": 0.04, "drift_of_the_total_energy_%_of_the_kick": 0.4}], "the_slowest_flight_that_left": {"about": "In r²SCAN, after the kick of 4.935 eV. The rise, the kinetic energy and the pull are along the normal, for the centre of mass of the kicked atoms with any ligands that hung on them, less any that have broken away. Their moment is that within the PAW spheres, which hold only part of it.", "columns": ["fs", "rise_Å", "kinetic_energy_eV", "the_cell's_potential_energy_eV", "pull_back_eV_per_Å", "moment_μB"], "rows": [], "hardest_pull_eV_per_Å": 1.32, "at_a_rise_of_Å": 0.04, "as_H_comes_clear": {"angle_from_the_normal_deg": 37, "kinetic_energy_of_its_sideways_motion_eV": 0.09, "kinetic_energy_of_the_slab_eV": 0.12, "largest_move_of_an_atom_of_the_slab_Å": 0.11}}, "least_energy_of_a_particle_that_could_give_the_kick": {"about": "By the kinematics of one elastic head-on collision, from the r²SCAN threshold. They hold only for one direct hit from behind the atom, as by an electron that has crossed a thin foil, and aren't thresholds for a plasma's ions.", "an_ion_eV": {"He": 7.48, "Ne": 26.5, "Ar": 50.1, "Kr": 102.0, "Xe": 159.0}, "an_electron_keV": 2.21}, "tests_of_the_method": {"The frozen removal energy in r²SCAN on a shifted 2×2 mesh": {"eV": 4.66, "difference_eV": 0.0, "difference_%": 0.0}}, "structure": {"about": "In Å, with atoms counted from 0.", "cell": [[12.048, 0.0, 0.0], [-0.184, 12.041, 0.0], [0.0, 0.0, 25.3]], "symbols": ["O", "Si", "Si", "Si", "O", "Si", "O", "O", "O", "O", "O", "O", "O", "O", "O", "O", "Si", "Si", "Si", "Si", "Si", "O", "O", "O", "O", "O", "H", "H", "O", "O", "H", "H", "H", "H", "Si", "Si", "O", "O", "O", "O", "Si", "O", "O", "Si", "O", "Si", "O", "Si", "O", "Si", "Si", "Si", "O", "O", "O", "Si", "Si", "O", "Si", "O", "Si", "Si", "Si", "Si", "O", "O", "O", "O", "Si", "Si", "Si", "Si", "O", "O", "O", "O", "O", "O", "O", "O", "O", "O", "O", "O", "O", "O", "O", "O", "O", "O", "O", "O", "O", "H", "H", "H", "Cl", "Cl", "H", "H", "Cl", "Cl", "H"], "positions": [[8.161, 3.645, 3.092], [6.606, 3.958, 3.436], [6.571, 8.685, 3.449], [0.771, 0.764, 3.654], [7.192, 10.182, 3.744], [9.444, 3.98, 4.027], [5.076, 8.57, 4.086], [7.549, 7.546, 4.092], [5.941, 2.668, 4.148], [2.237, 0.405, 4.21], [6.488, 5.182, 4.481], [9.145, 0.083, 4.704], [11.695, 0.874, 4.784], [9.067, 5.368, 4.81], [3.884, 10.753, 4.875], [9.703, 2.679, 4.951], [7.654, 6.183, 4.968], [7.948, 10.878, 5.0], [10.2, 1.178, 5.301], [4.285, 9.267, 5.312], [3.326, 0.06, 5.346], [8.806, 9.659, 5.647], [2.968, 8.441, 5.835], [6.863, 11.426, 6.101], [5.329, 9.28, 6.562], [2.308, 11.819, 6.685], [5.891, 4.253, 2.189], [6.495, 8.504, 2.0], [0.771, 2.226, 2.933], [0.269, 11.59, 2.618], [10.634, 4.226, 3.212], [2.94, 4.14, 3.884], [1.397, 2.37, 2.221], [11.44, 11.547, 2.236], [2.925, 4.295, 5.345], [5.303, 2.539, 5.621], [4.458, 1.168, 5.649], [2.878, 5.88, 5.561], [4.308, 3.746, 5.972], [7.444, 6.441, 6.547], [2.853, 7.051, 6.647], [6.525, 2.695, 6.654], [10.24, 1.053, 6.919], [9.297, 9.585, 7.182], [10.822, 10.038, 7.371], [1.248, 3.252, 7.698], [9.102, 8.105, 7.735], [7.144, 11.593, 7.707], [8.989, 3.248, 7.691], [5.103, 8.351, 7.92], [7.879, 7.077, 7.967], [7.51, 2.598, 7.903], [1.465, 6.924, 7.465], [7.818, 1.028, 8.114], [8.356, 10.581, 8.067], [2.033, 0.255, 8.163], [11.536, 10.473, 8.759], [5.937, 11.336, 8.753], [0.883, 6.078, 8.728], [0.41, 9.249, 9.247], [3.488, 10.235, 9.965], [6.15, -0.467, 10.39], [1.104, 8.475, 10.489], [10.865, 7.574, 12.193], [4.197, 7.033, 7.574], [10.439, 10.748, 9.934], [8.565, 6.019, 8.986], [1.735, 3.551, 6.173], [10.322, 2.315, 7.941], [9.902, 2.803, 10.793], [10.013, 5.826, 9.716], [6.845, 2.564, 10.747], [11.69, 3.09, 7.622], [2.805, 11.523, 9.225], [4.217, 9.206, 8.954], [7.482, -1.121, 11.051], [6.542, 7.857, 8.5], [8.387, 2.443, 11.233], [1.987, 1.895, 8.251], [6.814, 3.181, 9.24], [-0.745, 5.973, 8.721], [0.53, -0.241, 8.462], [9.951, -1.033, 12.612], [10.179, 6.939, 10.873], [1.513, 4.564, 8.643], [10.317, 1.888, 9.508], [1.364, 6.924, 10.04], [12.17, 8.45, 11.775], [6.162, 1.104, 10.741], [10.024, 4.357, 10.389], [4.621, 10.861, 10.941], [2.435, 9.34, 10.821], [9.766, 8.502, 12.932], [9.533, 10.961, 9.657], [7.41, -2.073, 11.294], [10.429, -0.962, 11.763], [11.419, 6.081, 13.438], [7.049, 8.008, 12.084], [8.321, 8.186, 12.542], [9.804, 9.531, 12.864], [11.136, 2.363, 12.314], [5.823, 3.777, 11.974], [9.039, -0.793, 12.373]], "held_atoms": [0, 1, 2, 3, 4, 5, 6, 7, 8, 9, 10, 11, 12, 13, 14, 15, 16, 17, 18, 19, 20, 21, 22, 23, 24, 25, 26, 27, 28, 29, 30, 31, 32, 33], "kicked_atoms": [98], "direction_of_the_kick": [0, 0, 1], "moves_of_over_0.2_Å_by_the_end_of_the_trial_at_4.935_eV": {"H 98": [-0.73, -0.08, 2.82]}}, "run_times": ["r²SCAN relaxation in VASP (103 atoms): 761 s on 32 vCPUs (AMD EPYC).", "single point in VASP (r²SCAN), 6 runs (102 to 103 atoms): 82 to 556 s each on 32 vCPUs (AMD EPYC, Intel Xeon).", "single points of a free atom or molecule in VASP, in several spin states (r²SCAN) (1 atoms): 19 s on 16 vCPUs (Intel Xeon).", "a leg of a r²SCAN trajectory in VASP, 4 runs (103 atoms): 1,431 to 4,575 s each on 32 vCPUs (AMD EPYC).", "single points in VASP (r²SCAN, r²SCAN+rVV10, PBEsol, RPBE), 2 runs (102 to 103 atoms): 129 to 297 s each on 32 vCPUs (AMD EPYC, Intel Xeon).", "single points of a free atom or molecule in VASP, in several spin states (r²SCAN, r²SCAN+rVV10, PBEsol, RPBE) (1 atoms): 44 s on 16 vCPUs (Intel Xeon).", "r²SCAN single point in VASP, with Bader's charges by critic2 (103 atoms): 141 s on 32 vCPUs (AMD EPYC).", "single points in VASP (r²SCAN, HSE06), 2 runs (102 to 103 atoms): 437 to 603 s each on 32 vCPUs (AMD EPYC).", "single points of a free atom or molecule in VASP, in several spin states (r²SCAN, HSE06) (1 atoms): 64 s on 16 vCPUs (AMD EPYC)."]}